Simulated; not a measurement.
{"what": "Modifying a surface, as before an etch: added HF, on β-Si₃N₄(0001) with 6.0 F and 6.0 NH per nm²", "coverage": "2 HF molecules in the cell, which is 1.3 per nm², or 2/3 for each (1×1) cell of the unreconstructed face", "series": "The coverage changes, through 1, 2, 4, 6 and 8 in the cell.", "method": "Plane-wave PAW DFT in our DFT code, with a smooth cutoff centred on 570 eV, a Γ-centred 2×2 mesh, a dipole correction, and Gaussian smearing of 0.02 eV, extrapolated to zero. Slabs and gases were relaxed in r²SCAN+rVV10. RPBE, rev-vdW-DF2 and HSE06 are single points on the r²SCAN+rVV10 structures and lattice, and of those only rev-vdW-DF2 has dispersion. The cell keeps the untreated lattice, so a modified layer can be strained. Energies have no zero-point, thermal or spin–orbit terms, and none is a barrier. Each slab's energy had a search for lower electronic states, spin-polarised ones included (a lighter one in HSE06). Each gas is the lowest of a few shapes, in each functional's own lowest spin, which needn't be the measured ground state.", "starting_surface": "F₉H₂₇N₆₀Si₄₅, over 149.9 Å². The slab was cut from the bulk crystal, with five atomic planes. Its lowest layers are held at the bulk's places, and their cut bonds are capped with H. Its top was annealed with the learned potential PET-MAD-S 1.6, and r²SCAN+rVV10 then chose among several forms. The crystal's own narrow channels run straight through the slab, to its held back. Its lowest empty level lies at its back.", "search": "Basin hopping with short anneals, on the learned potentials PET-MAD-XS and PET-MAD-S (1.6), which have no spin, tried 4,197 structures, with the added atoms on the surface, in its bonds and beneath it. From the lowest, 400 more were tried on another learned potential. The lowest structures at a neighbouring coverage (after a further search) were also tried here, first on a learned potential. The structure shown was missed by this coverage's own search, and found by a further search from a neighbouring coverage's lowest. The surface's own atoms could move, but none was added or lost. A structure didn't count if a molecule had come off (but for a hydride that hydrogen bonds hold), if two like added atoms had bonded, if one lay among the held atoms, or if it stood over 6 Å above the starting top. DFT calculated 21 of them and relaxed 9, with PET-MAD-S choosing the optimiser's steps. The lowest in this cell needn't be the real surface's form, nor one that it can reach.", "known_errors": "This surface's values haven't been checked against measurements. On elemental metals, r²SCAN+rVV10 overbound 14 measured adatoms by a mean 12% of their bonds (0.41 eV), and RPBE erred by 5%. Against nine measured enthalpies of reactions among main-group gases, the bare electronic energies were off by a mean 2% (0.16 eV) in r²SCAN+rVV10, 8% in RPBE, 5% in rev-vdW-DF2 and 2% in HSE06. Against four of tungsten's fluorides, which also lack spin–orbit coupling, r²SCAN+rVV10 overbound by a mean 7% (0.9 eV). Removal energies haven't been checked against measurements, and aren't etch rates. They can jump by several eV between coverages, with how well the hole heals. Of about 1,600 whose remaining atoms another calculation also reached, a fifth were over 10% lower with the rest in its lowest known form. RPBE's removal energies can be far below the others'. In one test each on Si, TiN and HfO₂, relaxing the slabs in RPBE at its own volume raised them by 1, 5 and 19% (up to 0.65 eV), which closed under a fifth of that difference. A second search, twice as hard and from another seed, ended over 0.05 eV a cell above or below the first in 3 of 78 plain overlayers, and in 33 of 76 rebuilt layers. Those 33 differed by a median 3% of the mean reaction energy (0.04 eV), and four by over 10%. On the same structures and one k-point, VASP differed from our DFT code by a mean 0.7% in both 173 reaction energies (0.01 eV) and 100 removal energies (0.03 eV). Lower structures can still have been missed. A rebuilt layer's shift of levels depends on the structure that its search ended in, which all the methods share. In 76 such layers a second search moved it by a mean 22% (0.24 eV) in r²SCAN+rVV10, and by up to 2 eV, with a change of sign. It moved 78 plain overlayers' shifts by a mean 4%, and seven of those by 0.05 to 0.5 eV.", "lowest_structure_in_r²SCAN+rVV10": "Back bonds broken in the cell: 3 (1 of them to the starting surface's bridging OH, NHₓ or F). Added atoms that lie beneath a neighbour, other than H on N, O or a halogen: 0. Atoms other than H, N, O, S and halogens that lie over 1.2 Å from the starting places that they best match: 1 Si (up to 3.1 Å; 1 lifted by over 1.5 Å, and at most 1.6). Still whole: 0 of the 2 HF. New bonds among the surface's own atoms: 1 Si–N.", "reaction_energies_eV (negative is downhill)": [{"reaction": "HF(g) → HF(surface, split or whole)", "mean_from_the_starting_surface": {"r²SCAN+rVV10": -0.99, "RPBE": -0.59, "rev-vdW-DF2": -0.83, "HSE06": -0.75}, "methods_on_its_sign": "they agree", "mean_from_1_to_2_in_the_cell": {"r²SCAN+rVV10": -1.59, "RPBE": -1.16, "rev-vdW-DF2": -1.35, "HSE06": -1.32}}], "taking_off_an_atom": {"about": "The energy to take one atom of the surface into the gas, alone or with ligands from within 5 Å. PET-MAD-S ranked up to 12 unlike atoms that have enough within that reach, mostly with only their own and the nearest others, and DFT relaxed what the easiest of those left behind. That had no further search, so each value is an upper bound on its reaction's energy in this cell. A lone atom was taken from a modified site. Bonds and moves are net changes, since a like atom can drop into the hole. Only these products were tried.", "from_this_surface": [{"leaves_as": "SiF₄(g)", "its_unpaired_electrons_in_r²SCAN+rVV10": 0, "energy_eV": {"r²SCAN+rVV10": 4.58, "RPBE": 3.04, "rev-vdW-DF2": 4.08, "HSE06": 4.02}, "methods_on_the_sign": "they agree", "bonds_cut": {"Si–N": 2, "Si–F": 2}, "net_bonds_gained_by_the_rest": {"Si–N": 1}, "its_ligands": "It had 2 of its 4 ligands, and took 2 from other atoms.", "atoms_tried": 9, "largest_move_of_the_rest_Å": 2.83}, {"leaves_as": "NH₃(g)", "its_unpaired_electrons_in_r²SCAN+rVV10": 0, "energy_eV": {"r²SCAN+rVV10": 3.88, "RPBE": 3.25, "rev-vdW-DF2": 3.62, "HSE06": 3.71}, "methods_on_the_sign": "they agree", "bonds_cut": {"Si–N": 1, "N–H": 1}, "net_bonds_gained_by_the_rest": {"Si–N": 1}, "its_ligands": "It had 2 of its 3 ligands, and took 1 from other atoms.", "atoms_tried": 11, "largest_move_of_the_rest_Å": 1.13, "with_the_rest_in_its_lowest_known_form": {"about": "Another calculation reached a lower structure of the remaining atoms, by taking NH₃ off the surface with added HF (2 in the cell), in another structure of that surface. Getting there from this one may take several hops, which weren't calculated.", "energy_eV": {"r²SCAN+rVV10": 1.13, "RPBE": 0.82, "rev-vdW-DF2": 1.04, "HSE06": 0.99}}}]}, "the_modified_layer": {"about": "All in r²SCAN+rVV10, as means over each group. For the surface's own atoms, two numbers are the values before and after the modification. Bonds are judged by distance. A back bond joins two of the starting surface's atoms, other than H and terminal groups, and counts as broken once it's 25% longer or another atom has gone into it. ICOHP (more negative for a stronger covalent bond, and not a bond energy) and the bond order ICOBI come from our DFT code's own, still provisional projection, and compare only between bonds of the same elements. Bader's charges are left out where their basins are in doubt. Löwdin's depend on the projection, and show only trends.", "added_atoms": [{"atoms": "2 F, bonded to 1 Si", "height_over_those_Å": 0.63, "Bader_charge_e": -0.88, "Löwdin_charge_e": -0.47, "F–Si": {"length_Å": 1.593, "ICOHP_eV": -8.76, "ICOBI": 0.64}}, {"atoms": "2 H, bonded to 1 N", "height_over_those_Å": 0.69, "Bader_charge_e": 0.43, "Löwdin_charge_e": 0.33, "H–N": {"length_Å": 1.01, "ICOHP_eV": -9.16, "ICOBI": 0.83}}], "lowest_and_highest_added_atom_over_the_starting_top_Å": [-1.92, 0.28], "mean_distance_to_the_nearest_like_added_atom_Å": {"F": 5.64, "H": 1.98}, "the_surface's_atoms": [{"atoms": "2 N, bonded to 1 H of the added atoms", "rise_Å": 0.03, "Bader_charge_e": [-2.42, -2.03], "change_of_Löwdin_charge_e": 0.09, "back_bonds_an_atom": {"before": 3.0, "kept": 2.0, "broken": 1.0}, "kept_back_bonds": {"to": "Si", "length_Å": [1.721, 1.698], "ICOHP_eV": [-8.19, -8.62], "ICOBI": [0.781, 0.824]}}, {"atoms": "1 Si, bonded to 1 F of the added atoms", "rise_Å": -0.05, "Bader_charge_e": [3.22, 3.26], "change_of_Löwdin_charge_e": 0.13, "back_bonds_an_atom": {"before": 4.0, "kept": 3.0, "broken": 1.0}, "kept_back_bonds": {"to": "N", "length_Å": [1.737, 1.717], "ICOHP_eV": [-8.06, -8.37], "ICOBI": [0.778, 0.8]}}, {"atoms": "1 lifted Si, bonded to 1 F of the added atoms", "rise_Å": 1.57, "Bader_charge_e": [3.27, 3.3], "change_of_Löwdin_charge_e": 0.1, "back_bonds_an_atom": {"before": 3.0, "kept": 1.0, "broken": 2.0, "new": {"N": 1.0}}, "kept_back_bonds": {"to": "N", "length_Å": [1.693, 1.666], "ICOHP_eV": [-8.78, -9.45], "ICOBI": [0.833, 0.936]}}], "broken_back_bonds_in_the_cell": 3}, "levels_eV": {"about": "The edges are the highest filled and lowest empty levels on the mesh, from the vacuum over the top face. The whole slab's are often states of its untreated back, so the upper half's take only levels with a third or more of their weight above about the starting slab's middle, and can jump by 1 eV or more as a level crosses that share. They are a thin slab's, which may be surface states, and aren't the bulk's ionisation energy or electron affinity.", "edges": {"r²SCAN+rVV10": {"before": {"whole_slab": [-6.26, -1.6], "upper_half": [-6.26, -0.93]}, "after": {"whole_slab": [-6.03, -1.37], "upper_half": [-6.03, -0.74]}}, "HSE06": {"before": {"whole_slab": [-6.92, -1.87], "upper_half": [-6.92, -0.9]}, "after": {"whole_slab": [-6.69, -1.64], "upper_half": [-6.69, -0.76]}}}, "rise_of_the_vacuum_level_over_the_held_atoms'_potential": {"r²SCAN+rVV10": -0.23, "RPBE": -0.22, "rev-vdW-DF2": -0.23, "HSE06": -0.22}}, "other_structures": {"others_that_r²SCAN+rVV10_relaxed_to_within_0.01_to_0.2_eV_a_cell": 2, "some_with_other_sites_or_bonds (which needn't be the next lowest)": [{"r²SCAN+rVV10_energy_above_this_one_eV_a_cell": 0.07, "added_atoms": "2 F bonded to 1 Si; 2 H bonded to 1 N. Broken bonds of the surface's own: 2."}, {"r²SCAN+rVV10_energy_above_this_one_eV_a_cell": 1.14, "added_atoms": "2 F bonded to 1 H; 2 H bonded to 1 F. Broken bonds of the surface's own: 0."}]}, "structure": {"about": "Relaxed in r²SCAN+rVV10, in Cartesian Å, and without its 60 deepest atoms.", "cell": [[13.158, 0.0, 0.0], [-6.579, 11.395, 0.0], [0.0, 0.0, 28.0]], "added": ["F -2.24 11.17 10.53", "H 8.34 0.62 9.79", "F 8.77 2.79 8.79", "H 7.21 1.36 8.33"], "others": ["H 0.12 10.34 12.73", "H -0.31 8.89 11.97", "N -0.23 9.89 11.90", "F 6.54 0.81 10.73", "Si -0.70 10.75 10.55", "F -2.20 8.54 10.30", "F 2.01 1.38 10.26", "F 0.20 5.13 10.26", "F 6.77 8.88 10.25", "F 4.34 4.87 10.25", "F 10.97 1.10 10.25", "F 8.60 5.12 10.23", "F 1.98 8.86 10.22", "H 5.97 6.38 9.81", "H -0.63 2.58 9.81", "H 2.57 6.79 9.80", "H -4.01 10.59 9.79", "H -2.02 5.69 9.79", "H 4.62 9.54 9.79", "H 4.46 1.90 9.78", "N 2.28 11.31 9.28", "N 2.19 3.78 9.14", "N 8.77 7.57 9.14", "N -0.18 10.07 9.05", "Si 1.53 9.81 9.01", "Si 10.51 0.22 9.01", "Si 8.11 5.99 8.99", "Si 3.89 4.01 8.99", "Si -2.69 7.78 8.99", "Si 1.53 2.21 8.99", "Si 1.15 5.13 8.98", "Si 7.72 8.92 8.98", "N 4.60 2.48 8.96", "N 6.43 6.15 8.94", "N -1.98 6.25 8.94", "N -0.15 2.37 8.94", "N 4.66 10.09 8.94", "N -4.48 10.31 8.94", "N 2.12 6.51 8.94", "N 4.38 7.60 7.67", "N -2.19 3.79 7.65", "N 4.36 0.00 7.65", "Si -1.16 10.03 7.60", "Si 2.66 7.40 7.58", "N -2.17 8.61 7.57", "Si 5.41 6.20 7.57", "Si -3.94 11.19 7.57", "Si -1.16 2.39 7.57", "Si -1.49 5.37 7.56", "Si 5.09 9.18 7.56", "N 1.96 8.99 7.56", "Si 5.03 1.60 7.55", "N 10.94 1.03 7.55", "N 1.98 1.39 7.54", "N 4.38 4.81 7.54", "N 8.55 5.16 7.54", "N 0.22 5.17 7.54", "N 6.80 8.94 7.53", "Si 9.27 3.61 7.52", "N 6.72 1.42 7.45", "N 2.19 11.39 6.12", "N -0.23 9.98 6.12", "N -4.37 7.59 6.12", "N -1.95 6.21 6.11", "N 2.19 3.80 6.11", "N 6.36 6.19 6.10", "N 2.17 6.60 6.10", "N 4.62 10.01 6.10", "Si -2.65 7.80 6.10", "N -0.22 2.38 6.10", "Si 10.48 0.20 6.10", "Si 1.50 9.81 6.10", "N -4.41 10.38 6.10", "Si 7.74 1.39 6.10", "Si 8.09 6.00 6.09", "Si 1.51 2.21 6.09", "Si 1.16 5.19 6.09", "N 8.78 2.78 6.09", "Si 3.90 4.00 6.09", "Si 7.74 8.97 6.09", "N 4.58 2.41 6.09"]}, "beyond_DFT": {"method": "The RPA is exact exchange and the random-phase approximation's correlation on PBEsol's orbitals, in our DFT code, as single points without spin on the r²SCAN+rVV10 structures, and rSE adds renormalised single excitations. The slabs have one shifted k-point, or 2×2 where that needed a large correction, and 10 Å or more of vacuum, and the response a cutoff of 200 eV, with our DFT code's own corrections for the mesh and that cutoff. A 2×2 mesh moved three such energies by at most 2%, and six with large corrections by 1 to 22% (about 0.02 eV at most). 400 eV moved three on Si(100) by about 1%. These values haven't been checked against measurements.", "k_mesh": "1×1", "reaction": "HF(g) → HF(surface, split or whole)", "mean_from_the_starting_surface_eV": {"RPA": -0.8, "RPA+rSE": -0.95}}, "run_times": ["r²SCAN+rVV10 relaxation of the starting surface in our DFT code, with other functionals' single points (141 atoms): 465 s on 16 vCPUs (AMD EPYC).", "r²SCAN+rVV10 relaxations of a gas in our DFT code, with other functionals' single points, 3 runs (2 to 5 atoms): 56 to 1,851 s each on 8 vCPUs (AMD EPYC).", "relaxations with the treatment undone, on the learned potential PET-MAD-S (1.6): 36 s on 16 vCPUs (AMD EPYC 9755).", "HSE06 single points in our DFT code, from r²SCAN+rVV10's states (141 atoms): 1,055 s on 32 vCPUs (AMD EPYC 9755).", "basin hopping on the learned potentials PET-MAD-XS and PET-MAD-S (1.6), 4 runs (145 atoms): 1,671 to 2,418 s each on 16 vCPUs (AMD EPYC, Intel Xeon).", "random changes to structures, with no calculation, 2 runs: 7 to 8 s each on 4 vCPUs (Intel Xeon).", "relaxations with a learned potential, and not DFT, 4 runs (145 atoms): 3 to 45 s each on one shared H100.", "r²SCAN+rVV10 relaxations of a coverage's candidates in our DFT code, with other functionals' single points, 2 runs (145 atoms): 686 to 3,552 s each on 16 vCPUs (AMD EPYC 9755, Intel Xeon).", "r²SCAN+rVV10 relaxations of the surfaces that products leave behind, in our DFT code, with other functionals' single points (141 atoms): 776 s on 16 vCPUs (AMD EPYC).", "HSE06 single points in our DFT code, from r²SCAN+rVV10's states (145 atoms): 76 s on one H100.", "the RPA on PBEsol's orbitals, in our DFT code, 2 runs (141 to 145 atoms): 70 to 81 s each on one H100.", "the RPA on PBEsol's orbitals, in our DFT code (2 atoms): 10 s on one H200."]}